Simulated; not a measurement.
{"formula": "LaCu4Si3", "space_group": "P4/mmm", "property": "Bader charges", "method": {"name": "r²SCAN, with Bader's analysis of the density", "program": "our DFT code", "known_error": "In our tests on over 100 crystals, our DFT code's and VASP's mean charges of an element differed by 0.01 e in the median, and by about 0.3 e at most, in perchlorates, where our DFT code's match a calculation with all the electrons."}, "notes": ["Sites are numbered by element in the order of the structure's list, and are given only where an element's atoms differ by 0.05 e or more.", "A Bader charge is not an oxidation state: in a salt it's usually smaller, and in an alloy it also counts how the atoms share the space.", "Our own script averages the atoms' charges, and gives any maximum of the density on a bond between two like atoms of a non-metal or metalloid to those atoms.", "Electrons between the atoms, as in an electride, count as an atom's unless the density has a maximum there."], "values": {"mean_charges_e": {"La": 1.48, "Cu": -0.14, "Si": -0.3}, "charges_of_unlike_sites_e": {"Si1": -0.02, "Si2": -0.45}, "mean_basin_volumes_Å3": {"La": 20.1, "Cu": 14.0, "Si": 16.8}}, "structure": {"cell": {"a": 4.091, "c": 7.546}, "sites": [["La", "1a", 0, 0, 0], ["Cu", "4i", 0, 0.5, 0.3293], ["Si", "1b", 0, 0, 0.5], ["Si", "2h", 0.5, 0.5, 0.1595]], "relaxed_in": "r²SCAN", "starting_structure": "a calculated one from the Alexandria database"}, "ground_state": {"method": "r²SCAN", "program": "our DFT code", "energy_above_hull_meV_per_atom": 69, "magnetic_order": "none"}, "run_times": {"this_property": ["Our DFT code, r²SCAN single point with Bader charges (8 atoms, 720 k-points): 22 s on 4 vCPUs (AMD EPYC)."]}}